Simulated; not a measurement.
{"material": "amorphous Si₀.₉Ta₀.₁O₁.₇₆N₀.₂ on 4H-SiC", "family": "amorphous insulators on GaN and silicon carbide", "design": {"channel": "4H-SiC", "host": "Si", "guest": "Ta", "share": 0.1, "nitrogen": 0.1}, "what": "one periodic stack of amorphous Si₀.₉Ta₀.₁O₁.₇₆N₀.₂ and 4H-SiC(0001), with two interfaces", "formula": "Ta4C120H24N8O76Si153", "method": "Quenched from the melt with the learned potential PET-MAD, and partly relaxed in r²SCAN with the channel's inner planes held. The barriers use this stack's line-up, HSE06 edges for the channel, and dielectric-dependent PBE0 edges for the vibrating glass. The channel is two mirrored halves, whose backs are capped with hydrogen and face each other across a gap.", "check_against_measurements": {"summary": "Barriers for holes were compared with 18 photoemission values from three groups, mostly of simple oxides on GaN. A change of insulator within one group's values was 0.63 eV off, against 1.03 eV for predicting no change, but among the metal oxides alone it was hardly better than predicting no change. Barriers for electrons failed the same check (1.6 eV off, no better than no change), and oxynitrides, the interface's own dipole and the other properties are unchecked.", "properties": {"barrier for holes": {"bar": "missed, with an error in a change of 0.63 eV, where 0.5 was allowed and predicting no change gives 1.03", "least_change_taken_as_resolved": "0.65 eV"}}, "failed": {"barrier for electrons": "an error in a change of 1.63 eV, against a bar of 0.50 and 1.60 for predicting no change"}}, "known_limit": "Against 12 measured cases on GaN and SiC, ten of this method's conduction edges were within about 0.8 eV, as often high as low. MgO's was about 3 eV too low, and that of an oxide of Al and Ti 1.5 eV too high. So a change in the barrier for electrons between insulators was no better than predicting none.", "caveats": ["By our own rule, a cell is partly crystallised if its cations' strongest Bragg peak is over half a perfect crystal's. Glassy ones have 0.15 to 0.4 of it, and some lie between.", "The hybrid's gaps of these glasses can miss those of real films by about 2 eV either way. Silica's is 9.9 eV against a measured 8.9 (Afanas'ev and Stesmans, 2000), and MgO's barriers on GaN are 2.3 eV for holes and 0.1 for electrons, against a measured 1.2 and 2.8 (Supardan and colleagues, 2019)."], "against_photoemission": "This very pair wasn't compared. In the check's SiO₂ on 4H-SiC, the insulator's conduction edge over the channel's valence edge is 0.13 eV above one group's measured value, and the barrier for holes is 0.88 eV above one group's measured value. Nitrogen moves the valence edge, and this design may miss by another amount.", "quench_ps": 13.8, "partly_crystallised": false, "strongest_bragg_peak_of_the_cations": 0.228, "barriers_ev": {"electrons": 2.829, "holes": 2.047}, "r2scan_gap_at_one_k_point_ev": 1.919, "largest_force_left_ev_angstrom": 0.058, "structure_from_learned_potential": {"lattice_angstrom": [[9.228, 5.328, 0.0], [-9.228, 5.328, 0.0], [0.0, 0.0, 47.068]], "sites_fractional": [["Si", 0.0039, 0.5005, 0.5817], ["Si", 0.153, 0.8385, 0.587], ["Si", 0.9963, 0.005, 0.5799], ["Si", 0.17, 0.3396, 0.5831], ["Si", 0.3327, 0.6723, 0.582], ["Si", 0.3321, 0.1747, 0.5827], ["Si", 0.4993, 0.5022, 0.581], ["Si", 0.6628, 0.833, 0.5824], ["Si", 0.4992, 0.9993, 0.5816], ["Si", 0.663, 0.3276, 0.5818], ["Si", 0.8292, 0.6601, 0.581], ["Si", 0.831, 0.1669, 0.5809], ["C", 0.1649, 0.6749, 0.5702], ["C", 0.329, 0.0014, 0.5727], ["C", 0.1667, 0.1716, 0.5684], ["C", 0.333, 0.5051, 0.5682], ["C", 0.4982, 0.8348, 0.5684], ["C", 0.5006, 0.3349, 0.5685], ["C", 0.666, 0.6682, 0.5692], ["C", 0.8275, 0.9993, 0.5683], ["C", 0.6628, 0.1637, 0.5676], ["C", 0.8324, 0.4941, 0.5688], ["C", 0.994, 0.8339, 0.5688], ["C", 0.0008, 0.3326, 0.569], ["Si", 0.1663, 0.6691, 0.5294], ["Si", 0.3318, 0.9996, 0.5298], ["Si", 0.1672, 0.1685, 0.5286], ["Si", 0.3328, 0.5008, 0.5285], ["Si", 0.4996, 0.8334, 0.5284], ["Si", 0.5, 0.3334, 0.5285], ["Si", 0.6666, 0.6672, 0.5287], ["Si", 0.8319, 0.9995, 0.5283], ["Si", 0.6657, 0.1659, 0.528], ["Si", 0.8332, 0.4985, 0.5286], ["Si", 0.9994, 0.833, 0.5288], ["Si", 0.0007, 0.3332, 0.5287], ["C", 0.1667, 0.5, 0.5155], ["C", 0.3333, 0.8333, 0.5155], ["C", 0.1667, 1.0, 0.5155], ["C", 0.3333, 0.3333, 0.5155], ["C", 0.5, 0.6667, 0.5155], ["C", 0.5, 0.1667, 0.5155], ["C", 0.6667, 0.5, 0.5155], ["C", 0.8333, 0.8333, 0.5155], ["C", 0.6667, 1.0, 0.5155], ["C", 0.8333, 0.3333, 0.5155], ["C", 0.0, 0.6667, 0.5155], ["C", 0.0, 0.1667, 0.5155], ["Si", 0.1667, 0.5, 0.4752], ["Si", 0.3333, 0.8333, 0.4752], ["Si", 0.1667, 1.0, 0.4752], ["Si", 0.3333, 0.3333, 0.4752], ["Si", 0.5, 0.6667, 0.4752], ["Si", 0.5, 0.1667, 0.4752], ["Si", 0.6667, 0.5, 0.4752], ["Si", 0.8333, 0.8333, 0.4752], ["Si", 0.6667, 1.0, 0.4752], ["Si", 0.8333, 0.3333, 0.4752], ["Si", 0.0, 0.6667, 0.4752], ["Si", 0.0, 0.1667, 0.4752], ["C", 0.1667, 0.6667, 0.4618], ["C", 0.3333, 0.0, 0.4618], ["C", 0.1667, 0.1667, 0.4618], ["C", 0.3333, 0.5, 0.4618], ["C", 0.5, 0.8333, 0.4618], ["C", 0.5, 0.3333, 0.4618], ["C", 0.6667, 0.6667, 0.4618], ["C", 0.8333, 0.0, 0.4618], ["C", 0.6667, 0.1667, 0.4618], ["C", 0.8333, 0.5, 0.4618], ["C", 0.0, 0.8333, 0.4618], ["C", 0.0, 0.3333, 0.4618], ["Si", 0.1667, 0.6667, 0.4217], ["Si", 0.3333, 0.0, 0.4217], ["Si", 0.1667, 0.1667, 0.4217], ["Si", 0.3333, 0.5, 0.4217], ["Si", 0.5, 0.8333, 0.4217], ["Si", 0.5, 0.3333, 0.4217], ["Si", 0.6667, 0.6667, 0.4217], ["Si", 0.8333, 0.0, 0.4217], ["Si", 0.6667, 0.1667, 0.4217], ["Si", 0.8333, 0.5, 0.4217], ["Si", 0.0, 0.8333, 0.4217], ["Si", 0.0, 0.3333, 0.4217], ["C", 1.0, 0.5, 0.4085], ["C", 0.1667, 0.8333, 0.4085], ["C", 0.0, 0.0, 0.4085], ["C", 0.1667, 0.3333, 0.4085], ["C", 0.3333, 0.6667, 0.4085], ["C", 0.3333, 0.1667, 0.4085], ["C", 0.5, 0.5, 0.4085], ["C", 0.6667, 0.8333, 0.4085], ["C", 0.5, 1.0, 0.4085], ["C", 0.6667, 0.3333, 0.4085], ["C", 0.8333, 0.6667, 0.4085], ["C", 0.8333, 0.1667, 0.4085], ["Si", 1.0, 0.5, 0.3683], ["Si", 0.1667, 0.8333, 0.3683], ["Si", 0.0, 0.0, 0.3683], ["Si", 0.1667, 0.3333, 0.3683], ["Si", 0.3333, 0.6667, 0.3683], ["Si", 0.3333, 0.1667, 0.3683], ["Si", 0.5, 0.5, 0.3683], ["Si", 0.6667, 0.8333, 0.3683], ["Si", 0.5, 1.0, 0.3683], ["Si", 0.6667, 0.3333, 0.3683], ["Si", 0.8333, 0.6667, 0.3683], ["Si", 0.8333, 0.1667, 0.3683], ["C", 0.1667, 0.6667, 0.3549], ["C", 0.3333, 0.0, 0.3549], ["C", 0.1667, 0.1667, 0.3549], ["C", 0.3333, 0.5, 0.3549], ["C", 0.5, 0.8333, 0.3549], ["C", 0.5, 0.3333, 0.3549], ["C", 0.6667, 0.6667, 0.3549], ["C", 0.8333, 0.0, 0.3549], ["C", 0.6667, 0.1667, 0.3549], ["C", 0.8333, 0.5, 0.3549], ["C", 0.0, 0.8333, 0.3549], ["C", 0.0, 0.3333, 0.3549], ["H", 0.1667, 0.6667, 0.3321], ["H", 0.3333, 0.0, 0.3321], ["H", 0.1667, 0.1667, 0.3321], ["H", 0.3333, 0.5, 0.3321], ["H", 0.5, 0.8333, 0.3321], ["H", 0.5, 0.3333, 0.3321], ["H", 0.6667, 0.6667, 0.3321], ["H", 0.8333, 0.0, 0.3321], ["H", 0.6667, 0.1667, 0.3321], ["H", 0.8333, 0.5, 0.3321], ["H", 0.0, 0.8333, 0.3321], ["H", 0.0, 0.3333, 0.3321], ["Si", 0.0002, 0.5001, 0.997], ["Si", 0.1738, 0.8437, 0.9981], ["Si", 0.9987, 0.0028, 1.0], ["Si", 0.1723, 0.3417, 0.9993], ["Si", 0.3339, 0.6703, 0.0023], ["Si", 0.3351, 0.1771, 0.0019], ["Si", 0.499, 0.5063, 0.0031], ["Si", 0.6699, 0.838, 0.0006], ["Si", 0.5004, 0.0011, 0.001], ["Si", 0.6625, 0.3318, 0.0002], ["Si", 0.8257, 0.6609, 0.9978], ["Si", 0.8342, 0.1661, 0.9995], ["C", 0.1644, 0.6706, 0.0117], ["C", 0.3354, 0.0067, 0.0137], ["C", 0.1648, 0.1703, 0.013], ["C", 0.3318, 0.5031, 0.0157], ["C", 0.5021, 0.836, 0.014], ["C", 0.5018, 0.3394, 0.0151], ["C", 0.6692, 0.6712, 0.0137], ["C", 0.8345, 0.0028, 0.0145], ["C", 0.6681, 0.1677, 0.0129], ["C", 0.8339, 0.4996, 0.0117], ["C", 0.9988, 0.8324, 0.0103], ["C", 0.0012, 0.3358, 0.0115], ["Si", 0.1653, 0.6671, 0.0529], ["Si", 0.3335, 0.0009, 0.0537], ["Si", 0.1659, 0.1675, 0.0534], ["Si", 0.3326, 0.5, 0.0546], ["Si", 0.5008, 0.8338, 0.0539], ["Si", 0.5005, 0.3342, 0.0543], ["Si", 0.6678, 0.6678, 0.0538], ["Si", 0.8336, 0.0006, 0.0539], ["Si", 0.6672, 0.1668, 0.0534], ["Si", 0.8339, 0.5001, 0.0527], ["Si", 0.9995, 0.8325, 0.0524], ["Si", 0.0003, 0.334, 0.0528], ["C", 0.1667, 0.5, 0.0668], ["C", 0.3333, 0.8333, 0.0668], ["C", 0.1667, 1.0, 0.0668], ["C", 0.3333, 0.3333, 0.0668], ["C", 0.5, 0.6667, 0.0668], ["C", 0.5, 0.1667, 0.0668], ["C", 0.6667, 0.5, 0.0668], ["C", 0.8333, 0.8333, 0.0668], ["C", 0.6667, 1.0, 0.0668], ["C", 0.8333, 0.3333, 0.0668], ["C", 0.0, 0.6667, 0.0668], ["C", 0.0, 0.1667, 0.0668], ["Si", 0.1667, 0.5, 0.107], ["Si", 0.3333, 0.8333, 0.107], ["Si", 0.1667, 1.0, 0.107], ["Si", 0.3333, 0.3333, 0.107], ["Si", 0.5, 0.6667, 0.107], ["Si", 0.5, 0.1667, 0.107], ["Si", 0.6667, 0.5, 0.107], ["Si", 0.8333, 0.8333, 0.107], ["Si", 0.6667, 1.0, 0.107], ["Si", 0.8333, 0.3333, 0.107], ["Si", 0.0, 0.6667, 0.107], ["Si", 0.0, 0.1667, 0.107], ["C", 0.1667, 0.6667, 0.1204], ["C", 0.3333, 0.0, 0.1204], ["C", 0.1667, 0.1667, 0.1204], ["C", 0.3333, 0.5, 0.1204], ["C", 0.5, 0.8333, 0.1204], ["C", 0.5, 0.3333, 0.1204], ["C", 0.6667, 0.6667, 0.1204], ["C", 0.8333, 0.0, 0.1204], ["C", 0.6667, 0.1667, 0.1204], ["C", 0.8333, 0.5, 0.1204], ["C", 0.0, 0.8333, 0.1204], ["C", 0.0, 0.3333, 0.1204], ["Si", 0.1667, 0.6667, 0.1605], ["Si", 0.3333, 0.0, 0.1605], ["Si", 0.1667, 0.1667, 0.1605], ["Si", 0.3333, 0.5, 0.1605], ["Si", 0.5, 0.8333, 0.1605], ["Si", 0.5, 0.3333, 0.1605], ["Si", 0.6667, 0.6667, 0.1605], ["Si", 0.8333, 0.0, 0.1605], ["Si", 0.6667, 0.1667, 0.1605], ["Si", 0.8333, 0.5, 0.1605], ["Si", 0.0, 0.8333, 0.1605], ["Si", 0.0, 0.3333, 0.1605], ["C", 1.0, 0.5, 0.1737], ["C", 0.1667, 0.8333, 0.1737], ["C", 0.0, 0.0, 0.1737], ["C", 0.1667, 0.3333, 0.1737], ["C", 0.3333, 0.6667, 0.1737], ["C", 0.3333, 0.1667, 0.1737], ["C", 0.5, 0.5, 0.1737], ["C", 0.6667, 0.8333, 0.1737], ["C", 0.5, 1.0, 0.1737], ["C", 0.6667, 0.3333, 0.1737], ["C", 0.8333, 0.6667, 0.1737], ["C", 0.8333, 0.1667, 0.1737], ["Si", 1.0, 0.5, 0.214], ["Si", 0.1667, 0.8333, 0.214], ["Si", 0.0, 0.0, 0.214], ["Si", 0.1667, 0.3333, 0.214], ["Si", 0.3333, 0.6667, 0.214], ["Si", 0.3333, 0.1667, 0.214], ["Si", 0.5, 0.5, 0.214], ["Si", 0.6667, 0.8333, 0.214], ["Si", 0.5, 1.0, 0.214], ["Si", 0.6667, 0.3333, 0.214], ["Si", 0.8333, 0.6667, 0.214], ["Si", 0.8333, 0.1667, 0.214], ["C", 0.1667, 0.6667, 0.2274], ["C", 0.3333, 0.0, 0.2274], ["C", 0.1667, 0.1667, 0.2274], ["C", 0.3333, 0.5, 0.2274], ["C", 0.5, 0.8333, 0.2274], ["C", 0.5, 0.3333, 0.2274], ["C", 0.6667, 0.6667, 0.2274], ["C", 0.8333, 0.0, 0.2274], ["C", 0.6667, 0.1667, 0.2274], ["C", 0.8333, 0.5, 0.2274], ["C", 0.0, 0.8333, 0.2274], ["C", 0.0, 0.3333, 0.2274], ["H", 0.1667, 0.6667, 0.2501], ["H", 0.3333, 0.0, 0.2501], ["H", 0.1667, 0.1667, 0.2501], ["H", 0.3333, 0.5, 0.2501], ["H", 0.5, 0.8333, 0.2501], ["H", 0.5, 0.3333, 0.2501], ["H", 0.6667, 0.6667, 0.2501], ["H", 0.8333, 0.0, 0.2501], ["H", 0.6667, 0.1667, 0.2501], ["H", 0.8333, 0.5, 0.2501], ["H", 0.0, 0.8333, 0.2501], ["H", 0.0, 0.3333, 0.2501], ["Si", 0.352, 0.5289, 0.9542], ["Ta", 0.7411, 0.1337, 0.8398], ["O", 0.1682, 0.0474, 0.7783], ["O", 0.4262, 0.7484, 0.7224], ["Si", 0.911, 0.0253, 0.8869], ["Si", 0.1493, 0.0585, 0.694], ["O", 0.6761, 0.8214, 0.7726], ["N", 0.4267, 0.4371, 0.7176], ["O", 0.8101, 0.4861, 0.9193], ["Si", 0.4408, 0.3307, 0.6943], ["N", 0.4384, 0.3297, 0.8503], ["Si", 0.476, 0.2557, 0.9457], ["O", 0.9807, 0.3013, 0.8391], ["O", 0.7947, 0.0307, 0.8659], ["O", 0.0824, 0.6638, 0.9074], ["O", 0.0931, 0.647, 0.7077], ["O", 0.3461, 0.8521, 0.9191], ["O", 0.3368, 0.6616, 0.9679], ["Si", 0.0398, 0.962, 0.6395], ["O", 0.4061, 0.1232, 0.8083], ["Si", 0.7904, 0.2492, 0.7737], ["O", 0.729, 0.467, 0.8271], ["O", 0.9153, 0.3403, 0.8882], ["O", 0.6021, 0.0309, 0.7116], ["O", 0.1751, 0.8818, 0.7397], ["N", 0.5965, 0.3238, 0.6948], ["O", 0.9606, 0.7146, 0.8444], ["O", 0.7444, 0.2982, 0.7454], ["O", 0.9945, 0.0296, 0.6137], ["Si", 0.3596, 0.9549, 0.9447], ["O", 0.3266, 0.2018, 0.617], ["O", 0.7869, 0.7122, 0.8043], ["O", 0.0392, 0.5039, 0.6158], ["O", 0.6424, 0.9641, 0.8172], ["Si", 0.478, 0.8809, 0.6991], ["O", 0.9987, 0.4887, 0.9612], ["N", 0.6401, 0.3266, 0.9643], ["O", 0.4789, 0.5896, 0.8747], ["O", 0.8986, 0.8197, 0.6525], ["Ta", 0.5557, 0.2749, 0.8316], ["O", 0.961, 0.3461, 0.7823], ["O", 0.2165, 0.8446, 0.8027], ["Si", 0.3589, 0.4612, 0.7922], ["O", 0.4673, 0.8655, 0.7732], ["O", 0.4913, 0.9897, 0.9665], ["Si", 0.0624, 0.3363, 0.8752], ["O", 0.8396, 0.9893, 0.9184], ["O", 0.0995, 0.8877, 0.6889], ["O", 0.333, 0.8878, 0.6938], ["O", 0.4408, 0.3873, 0.7768], ["Ta", 0.7043, 0.2445, 0.7041], ["Si", 0.2381, 0.7805, 0.8928], ["Si", 0.1336, 0.6778, 0.7929], ["O", 0.3931, 0.5759, 0.9223], ["O", 0.7522, 0.0839, 0.7679], ["Si", 0.0215, 0.5308, 0.6822], ["O", 0.2047, 0.3782, 0.9647], ["O", 0.1989, 0.8806, 0.8739], ["O", 0.4911, 0.4887, 0.6154], ["O", 0.1905, 0.3542, 0.7989], ["Si", 0.237, 0.0071, 0.8054], ["O", 0.6494, 0.2884, 0.6162], ["O", 0.4877, 0.5218, 0.9689], ["Si", 0.8353, 0.9984, 0.952], ["O", 0.9604, 0.6187, 0.7922], ["O", 0.4123, 0.1073, 0.9279], ["Si", 0.4976, 0.8218, 0.6335], ["O", 0.0514, 0.1862, 0.8852], ["O", 0.5409, 0.4046, 0.9267], ["O", 0.9808, 0.0048, 0.9653], ["O", 0.6721, 0.5987, 0.7527], ["O", 0.1356, 0.9974, 0.8323], ["O", 0.8225, 0.6245, 0.6147], ["Si", 0.0628, 0.8768, 0.8571], ["Si", 0.1763, 0.8206, 0.7082], ["O", 0.8351, 0.1439, 0.9644], ["Si", 0.085, 0.9614, 0.75], ["Si", 0.9436, 0.7064, 0.6391], ["Si", 0.7004, 0.4804, 0.9437], ["O", 0.5261, 0.9948, 0.6189], ["O", 0.3418, 0.2064, 0.9678], ["Si", 0.6347, 0.9373, 0.7832], ["O", 0.906, 0.3767, 0.6941], ["N", 0.2021, 0.3734, 0.6202], ["Si", 0.7685, 0.7422, 0.7715], ["O", 0.2079, 0.8754, 0.9635], ["O", 0.3055, 0.6952, 0.8769], ["O", 0.5123, 0.8354, 0.6673], ["O", 0.9637, 0.9128, 0.8779], ["O", 0.9465, 0.5937, 0.6607], ["N", 0.338, 0.6825, 0.6197], ["O", 0.2365, 0.4287, 0.8613], ["Si", 0.6772, 0.166, 0.6313], ["O", 0.7153, 0.2379, 0.8049], ["O", 0.2072, 0.6613, 0.7635], ["Si", 0.5013, 0.4895, 0.7476], ["Si", 0.0671, 0.3914, 0.8093], ["O", 0.6361, 0.8271, 0.6172], ["Si", 0.3503, 0.3546, 0.6313], ["Si", 0.1839, 0.519, 0.6321], ["O", 0.1454, 0.5649, 0.8151], ["Si", 0.3747, 0.7185, 0.7551], ["O", 0.7903, 0.6281, 0.963], ["O", 0.6921, 0.8581, 0.9658], ["O", 0.6859, 0.1608, 0.6639], ["Ta", 0.9804, 0.4768, 0.92], ["O", 0.4368, 0.5504, 0.8202], ["O", 0.8128, 0.1659, 0.6154], ["Si", 0.8569, 0.6224, 0.8179], ["O", 0.1541, 0.5255, 0.6653], ["O", 0.1517, 0.4559, 0.9038], ["N", 0.1064, 0.8467, 0.6233], ["O", 0.3187, 0.1575, 0.6977], ["Si", 0.3295, 0.5667, 0.8904], ["O", 0.0763, 0.0606, 0.7244], ["O", 0.1021, 0.0913, 0.6631], ["N", 0.6094, 0.1689, 0.8573], ["Si", 0.41, 0.4663, 0.8507], ["O", 0.3907, 0.3703, 0.6636], ["O", 0.4011, 0.5814, 0.7651], ["O", 0.9215, 0.8383, 0.7564]]}, "structure_after_r2scan": {"lattice_angstrom": [[9.228, 5.328, 0.0], [-9.228, 5.328, 0.0], [0.0, 0.0, 47.068]], "sites_fractional": [["Si", 0.0052, 0.4986, 0.5818], ["Si", 0.1535, 0.8349, 0.5869], ["Si", 0.9967, 0.0026, 0.5804], ["Si", 0.1709, 0.3368, 0.5834], ["Si", 0.3334, 0.6698, 0.582], ["Si", 0.3326, 0.1719, 0.5827], ["Si", 0.4998, 0.4996, 0.5813], ["Si", 0.6637, 0.831, 0.5822], ["Si", 0.4996, 0.9969, 0.5815], ["Si", 0.6632, 0.3255, 0.582], ["Si", 0.8298, 0.6581, 0.5814], ["Si", 0.8317, 0.1655, 0.581], ["C", 0.1658, 0.6726, 0.57], ["C", 0.3297, 0.9992, 0.5726], ["C", 0.1668, 0.1688, 0.5685], ["C", 0.3337, 0.5028, 0.5683], ["C", 0.4988, 0.8329, 0.5683], ["C", 0.501, 0.3329, 0.5685], ["C", 0.6664, 0.6659, 0.5693], ["C", 0.8288, 0.9981, 0.5685], ["C", 0.6633, 0.162, 0.5676], ["C", 0.8332, 0.4926, 0.569], ["C", 0.9944, 0.832, 0.5689], ["C", 0.0014, 0.3308, 0.5691], ["Si", 0.1664, 0.6687, 0.5294], ["Si", 0.332, 0.9992, 0.5299], ["Si", 0.1671, 0.168, 0.5287], ["Si", 0.333, 0.5004, 0.5287], ["Si", 0.4996, 0.8331, 0.5284], ["Si", 0.5002, 0.333, 0.5287], ["Si", 0.6667, 0.6668, 0.5288], ["Si", 0.832, 0.9993, 0.5285], ["Si", 0.6658, 0.1656, 0.5282], ["Si", 0.8333, 0.498, 0.5288], ["Si", 0.9993, 0.8327, 0.529], ["Si", 0.0008, 0.3327, 0.5289], ["C", 0.1667, 0.5, 0.5155], ["C", 0.3333, 0.8333, 0.5155], ["C", 0.1667, 1.0, 0.5155], ["C", 0.3333, 0.3333, 0.5155], ["C", 0.5, 0.6667, 0.5155], ["C", 0.5, 0.1667, 0.5155], ["C", 0.6667, 0.5, 0.5155], ["C", 0.8333, 0.8333, 0.5155], ["C", 0.6667, 1.0, 0.5155], ["C", 0.8333, 0.3333, 0.5155], ["C", 0.0, 0.6667, 0.5155], ["C", 0.0, 0.1667, 0.5155], ["Si", 0.1667, 0.5, 0.4752], ["Si", 0.3333, 0.8333, 0.4752], ["Si", 0.1667, 1.0, 0.4752], ["Si", 0.3333, 0.3333, 0.4752], ["Si", 0.5, 0.6667, 0.4752], ["Si", 0.5, 0.1667, 0.4752], ["Si", 0.6667, 0.5, 0.4752], ["Si", 0.8333, 0.8333, 0.4752], ["Si", 0.6667, 1.0, 0.4752], ["Si", 0.8333, 0.3333, 0.4752], ["Si", 0.0, 0.6667, 0.4752], ["Si", 0.0, 0.1667, 0.4752], ["C", 0.1667, 0.6667, 0.4618], ["C", 0.3333, 0.0, 0.4618], ["C", 0.1667, 0.1667, 0.4618], ["C", 0.3333, 0.5, 0.4618], ["C", 0.5, 0.8333, 0.4618], ["C", 0.5, 0.3333, 0.4618], ["C", 0.6667, 0.6667, 0.4618], ["C", 0.8333, 0.0, 0.4618], ["C", 0.6667, 0.1667, 0.4618], ["C", 0.8333, 0.5, 0.4618], ["C", 0.0, 0.8333, 0.4618], ["C", 0.0, 0.3333, 0.4618], ["Si", 0.1667, 0.6667, 0.4217], ["Si", 0.3333, 0.0, 0.4217], ["Si", 0.1667, 0.1667, 0.4217], ["Si", 0.3333, 0.5, 0.4217], ["Si", 0.5, 0.8333, 0.4217], ["Si", 0.5, 0.3333, 0.4217], ["Si", 0.6667, 0.6667, 0.4217], ["Si", 0.8333, 0.0, 0.4217], ["Si", 0.6667, 0.1667, 0.4217], ["Si", 0.8333, 0.5, 0.4217], ["Si", 0.0, 0.8333, 0.4217], ["Si", 0.0, 0.3333, 0.4217], ["C", 1.0, 0.5, 0.4085], ["C", 0.1667, 0.8333, 0.4085], ["C", 0.0, 0.0, 0.4085], ["C", 0.1667, 0.3333, 0.4085], ["C", 0.3333, 0.6667, 0.4085], ["C", 0.3333, 0.1667, 0.4085], ["C", 0.5, 0.5, 0.4085], ["C", 0.6667, 0.8333, 0.4085], ["C", 0.5, 1.0, 0.4085], ["C", 0.6667, 0.3333, 0.4085], ["C", 0.8333, 0.6667, 0.4085], ["C", 0.8333, 0.1667, 0.4085], ["Si", 1.0, 0.5, 0.3683], ["Si", 0.1667, 0.8333, 0.3683], ["Si", 0.0, 0.0, 0.3683], ["Si", 0.1667, 0.3333, 0.3683], ["Si", 0.3333, 0.6667, 0.3683], ["Si", 0.3333, 0.1667, 0.3683], ["Si", 0.5, 0.5, 0.3683], ["Si", 0.6667, 0.8333, 0.3683], ["Si", 0.5, 1.0, 0.3683], ["Si", 0.6667, 0.3333, 0.3683], ["Si", 0.8333, 0.6667, 0.3683], ["Si", 0.8333, 0.1667, 0.3683], ["C", 0.1667, 0.6667, 0.3549], ["C", 0.3333, 0.0, 0.3549], ["C", 0.1667, 0.1667, 0.3549], ["C", 0.3333, 0.5, 0.3549], ["C", 0.5, 0.8333, 0.3549], ["C", 0.5, 0.3333, 0.3549], ["C", 0.6667, 0.6667, 0.3549], ["C", 0.8333, 0.0, 0.3549], ["C", 0.6667, 0.1667, 0.3549], ["C", 0.8333, 0.5, 0.3549], ["C", 0.0, 0.8333, 0.3549], ["C", 0.0, 0.3333, 0.3549], ["H", 0.1667, 0.6667, 0.3321], ["H", 0.3333, 0.0, 0.3321], ["H", 0.1667, 0.1667, 0.3321], ["H", 0.3333, 0.5, 0.3321], ["H", 0.5, 0.8333, 0.3321], ["H", 0.5, 0.3333, 0.3321], ["H", 0.6667, 0.6667, 0.3321], ["H", 0.8333, 0.0, 0.3321], ["H", 0.6667, 0.1667, 0.3321], ["H", 0.8333, 0.5, 0.3321], ["H", 0.0, 0.8333, 0.3321], ["H", 0.0, 0.3333, 0.3321], ["Si", 0.9998, 0.4964, 0.9971], ["Si", 0.1742, 0.8411, 0.998], ["Si", 0.9993, 0.0001, 0.0001], ["Si", 0.172, 0.3385, 0.9996], ["Si", 0.3346, 0.6678, 0.002], ["Si", 0.3358, 0.1742, 0.0017], ["Si", 0.4994, 0.5033, 0.0031], ["Si", 0.6699, 0.8353, 0.0007], ["Si", 0.5004, 0.9986, 0.0011], ["Si", 0.6631, 0.3294, 0.0001], ["Si", 0.8258, 0.6582, 0.9977], ["Si", 0.8344, 0.163, 0.9993], ["C", 0.165, 0.6681, 0.0115], ["C", 0.3355, 0.0044, 0.0137], ["C", 0.1657, 0.1678, 0.0129], ["C", 0.3323, 0.501, 0.0157], ["C", 0.5021, 0.8337, 0.0139], ["C", 0.5022, 0.3368, 0.015], ["C", 0.6694, 0.6687, 0.0137], ["C", 0.8349, 0.0004, 0.0146], ["C", 0.6684, 0.1653, 0.0128], ["C", 0.8342, 0.4974, 0.0118], ["C", 0.9993, 0.8299, 0.0102], ["C", 0.001, 0.3329, 0.0117], ["Si", 0.1654, 0.6666, 0.0527], ["Si", 0.3335, 0.0006, 0.0536], ["Si", 0.1661, 0.1671, 0.0533], ["Si", 0.3326, 0.4997, 0.0545], ["Si", 0.5008, 0.8334, 0.0538], ["Si", 0.5005, 0.3339, 0.0542], ["Si", 0.6678, 0.6674, 0.0536], ["Si", 0.8335, 0.0002, 0.0539], ["Si", 0.6672, 0.1663, 0.0532], ["Si", 0.8338, 0.4996, 0.0527], ["Si", 0.9995, 0.8319, 0.0523], ["Si", 0.0001, 0.3332, 0.0527], ["C", 0.1667, 0.5, 0.0668], ["C", 0.3333, 0.8333, 0.0668], ["C", 0.1667, 1.0, 0.0668], ["C", 0.3333, 0.3333, 0.0668], ["C", 0.5, 0.6667, 0.0668], ["C", 0.5, 0.1667, 0.0668], ["C", 0.6667, 0.5, 0.0668], ["C", 0.8333, 0.8333, 0.0668], ["C", 0.6667, 1.0, 0.0668], ["C", 0.8333, 0.3333, 0.0668], ["C", 0.0, 0.6667, 0.0668], ["C", 0.0, 0.1667, 0.0668], ["Si", 0.1667, 0.5, 0.107], ["Si", 0.3333, 0.8333, 0.107], ["Si", 0.1667, 1.0, 0.107], ["Si", 0.3333, 0.3333, 0.107], ["Si", 0.5, 0.6667, 0.107], ["Si", 0.5, 0.1667, 0.107], ["Si", 0.6667, 0.5, 0.107], ["Si", 0.8333, 0.8333, 0.107], ["Si", 0.6667, 1.0, 0.107], ["Si", 0.8333, 0.3333, 0.107], ["Si", 0.0, 0.6667, 0.107], ["Si", 0.0, 0.1667, 0.107], ["C", 0.1667, 0.6667, 0.1204], ["C", 0.3333, 0.0, 0.1204], ["C", 0.1667, 0.1667, 0.1204], ["C", 0.3333, 0.5, 0.1204], ["C", 0.5, 0.8333, 0.1204], ["C", 0.5, 0.3333, 0.1204], ["C", 0.6667, 0.6667, 0.1204], ["C", 0.8333, 0.0, 0.1204], ["C", 0.6667, 0.1667, 0.1204], ["C", 0.8333, 0.5, 0.1204], ["C", 0.0, 0.8333, 0.1204], ["C", 0.0, 0.3333, 0.1204], ["Si", 0.1667, 0.6667, 0.1605], ["Si", 0.3333, 0.0, 0.1605], ["Si", 0.1667, 0.1667, 0.1605], ["Si", 0.3333, 0.5, 0.1605], ["Si", 0.5, 0.8333, 0.1605], ["Si", 0.5, 0.3333, 0.1605], ["Si", 0.6667, 0.6667, 0.1605], ["Si", 0.8333, 0.0, 0.1605], ["Si", 0.6667, 0.1667, 0.1605], ["Si", 0.8333, 0.5, 0.1605], ["Si", 0.0, 0.8333, 0.1605], ["Si", 0.0, 0.3333, 0.1605], ["C", 1.0, 0.5, 0.1737], ["C", 0.1667, 0.8333, 0.1737], ["C", 0.0, 0.0, 0.1737], ["C", 0.1667, 0.3333, 0.1737], ["C", 0.3333, 0.6667, 0.1737], ["C", 0.3333, 0.1667, 0.1737], ["C", 0.5, 0.5, 0.1737], ["C", 0.6667, 0.8333, 0.1737], ["C", 0.5, 1.0, 0.1737], ["C", 0.6667, 0.3333, 0.1737], ["C", 0.8333, 0.6667, 0.1737], ["C", 0.8333, 0.1667, 0.1737], ["Si", 1.0, 0.5, 0.214], ["Si", 0.1667, 0.8333, 0.214], ["Si", 0.0, 0.0, 0.214], ["Si", 0.1667, 0.3333, 0.214], ["Si", 0.3333, 0.6667, 0.214], ["Si", 0.3333, 0.1667, 0.214], ["Si", 0.5, 0.5, 0.214], ["Si", 0.6667, 0.8333, 0.214], ["Si", 0.5, 1.0, 0.214], ["Si", 0.6667, 0.3333, 0.214], ["Si", 0.8333, 0.6667, 0.214], ["Si", 0.8333, 0.1667, 0.214], ["C", 0.1667, 0.6667, 0.2274], ["C", 0.3333, 0.0, 0.2274], ["C", 0.1667, 0.1667, 0.2274], ["C", 0.3333, 0.5, 0.2274], ["C", 0.5, 0.8333, 0.2274], ["C", 0.5, 0.3333, 0.2274], ["C", 0.6667, 0.6667, 0.2274], ["C", 0.8333, 0.0, 0.2274], ["C", 0.6667, 0.1667, 0.2274], ["C", 0.8333, 0.5, 0.2274], ["C", 0.0, 0.8333, 0.2274], ["C", 0.0, 0.3333, 0.2274], ["H", 0.1667, 0.6667, 0.2501], ["H", 0.3333, 0.0, 0.2501], ["H", 0.1667, 0.1667, 0.2501], ["H", 0.3333, 0.5, 0.2501], ["H", 0.5, 0.8333, 0.2501], ["H", 0.5, 0.3333, 0.2501], ["H", 0.6667, 0.6667, 0.2501], ["H", 0.8333, 0.0, 0.2501], ["H", 0.6667, 0.1667, 0.2501], ["H", 0.8333, 0.5, 0.2501], ["H", 0.0, 0.8333, 0.2501], ["H", 0.0, 0.3333, 0.2501], ["Si", 0.3512, 0.5218, 0.9543], ["Ta", 0.7443, 0.1176, 0.8394], ["O", 0.1656, 0.0262, 0.7789], ["O", 0.4357, 0.7325, 0.7225], ["Si", 0.9137, 0.0107, 0.8871], ["Si", 0.1607, 0.0471, 0.694], ["O", 0.6825, 0.8042, 0.7717], ["N", 0.4253, 0.414, 0.719], ["O", 0.8133, 0.4823, 0.9187], ["Si", 0.448, 0.3184, 0.6944], ["N", 0.4452, 0.3156, 0.8506], ["Si", 0.4783, 0.2512, 0.9453], ["O", 0.9868, 0.2914, 0.8402], ["O", 0.7997, 0.0163, 0.8656], ["O", 0.0882, 0.6518, 0.9086], ["O", 0.0855, 0.6293, 0.7086], ["O", 0.3504, 0.8463, 0.9193], ["O", 0.3388, 0.6566, 0.9675], ["Si", 0.0428, 0.9544, 0.6398], ["O", 0.4055, 0.1058, 0.8087], ["Si", 0.7979, 0.2329, 0.7736], ["O", 0.7311, 0.4527, 0.8259], ["O", 0.912, 0.3178, 0.8902], ["O", 0.601, 0.0179, 0.7119], ["O", 0.1833, 0.8684, 0.74], ["N", 0.609, 0.3219, 0.6955], ["O", 0.9621, 0.6955, 0.845], ["O", 0.7534, 0.2845, 0.7455], ["O", 0.9953, 0.0224, 0.6144], ["Si", 0.3602, 0.95, 0.9445], ["O", 0.3275, 0.1977, 0.617], ["O", 0.8029, 0.7049, 0.8033], ["O", 0.0433, 0.5018, 0.6157], ["O", 0.6496, 0.9469, 0.8169], ["Si", 0.4813, 0.8652, 0.6993], ["O", 0.995, 0.479, 0.9616], ["N", 0.642, 0.323, 0.9641], ["O", 0.4845, 0.578, 0.8752], ["O", 0.9029, 0.8138, 0.6537], ["Ta", 0.5581, 0.2597, 0.831], ["O", 0.9681, 0.3264, 0.7831], ["O", 0.2213, 0.8273, 0.803], ["Si", 0.366, 0.4452, 0.7932], ["O", 0.4733, 0.8473, 0.7734], ["O", 0.4911, 0.987, 0.9665], ["Si", 0.0628, 0.3207, 0.8762], ["O", 0.8409, 0.9788, 0.9185], ["O", 0.106, 0.8753, 0.6893], ["O", 0.3312, 0.8613, 0.6938], ["O", 0.4475, 0.3695, 0.7781], ["Ta", 0.7077, 0.2321, 0.7041], ["Si", 0.2416, 0.7678, 0.8934], ["Si", 0.1407, 0.6613, 0.7928], ["O", 0.3887, 0.56, 0.9222], ["O", 0.7585, 0.0672, 0.7678], ["Si", 0.0199, 0.5188, 0.6821], ["O", 0.2035, 0.3728, 0.965], ["O", 0.1995, 0.8653, 0.8744], ["O", 0.4918, 0.4844, 0.6157], ["O", 0.1982, 0.3373, 0.8006], ["Si", 0.2368, 0.9876, 0.8058], ["O", 0.6479, 0.2838, 0.6164], ["O", 0.4875, 0.5165, 0.9689], ["Si", 0.8361, 0.9932, 0.952], ["O", 0.9673, 0.6, 0.7924], ["O", 0.4127, 0.1024, 0.9276], ["Si", 0.5003, 0.8172, 0.6335], ["O", 0.0552, 0.1715, 0.886], ["O", 0.5442, 0.4001, 0.9263], ["O", 0.9817, 0.0012, 0.9655], ["O", 0.6769, 0.5773, 0.7533], ["O", 0.135, 0.9778, 0.8326], ["O", 0.8236, 0.6222, 0.615], ["Si", 0.0625, 0.8585, 0.8576], ["Si", 0.1771, 0.803, 0.7087], ["O", 0.836, 0.1393, 0.9643], ["Si", 0.0908, 0.9463, 0.7497], ["Si", 0.9444, 0.6994, 0.6397], ["Si", 0.7037, 0.4761, 0.9432], ["O", 0.5268, 0.9902, 0.6189], ["O", 0.3447, 0.2027, 0.9676], ["Si", 0.6414, 0.9196, 0.783], ["O", 0.9077, 0.3603, 0.6928], ["N", 0.2047, 0.3699, 0.6207], ["Si", 0.7763, 0.7263, 0.7705], ["O", 0.2089, 0.8716, 0.9634], ["O", 0.3109, 0.6853, 0.8771], ["O", 0.5189, 0.8265, 0.6672], ["O", 0.9648, 0.8961, 0.8785], ["O", 0.9455, 0.5835, 0.6608], ["N", 0.3398, 0.6799, 0.6197], ["O", 0.243, 0.4134, 0.8626], ["Si", 0.676, 0.1612, 0.6313], ["O", 0.7211, 0.2219, 0.8046], ["O", 0.2138, 0.6445, 0.7634], ["Si", 0.5058, 0.4685, 0.7485], ["Si", 0.0748, 0.3762, 0.81], ["O", 0.6382, 0.8237, 0.617], ["Si", 0.3527, 0.3497, 0.6319], ["Si", 0.187, 0.5162, 0.6322], ["O", 0.1547, 0.5501, 0.8152], ["Si", 0.3817, 0.7008, 0.7551], ["O", 0.7903, 0.6228, 0.963], ["O", 0.693, 0.8541, 0.966], ["O", 0.6802, 0.1484, 0.6638], ["Ta", 0.9784, 0.4636, 0.9203], ["O", 0.4439, 0.5366, 0.821], ["O", 0.8137, 0.1653, 0.6155], ["Si", 0.8632, 0.6077, 0.8175], ["O", 0.1567, 0.5216, 0.6653], ["O", 0.1504, 0.4461, 0.903], ["N", 0.1063, 0.8396, 0.6234], ["O", 0.3316, 0.1426, 0.6961], ["Si", 0.3315, 0.5533, 0.8898], ["O", 0.0922, 0.0532, 0.7246], ["O", 0.1102, 0.0816, 0.6636], ["N", 0.6124, 0.1531, 0.8565], ["Si", 0.417, 0.4527, 0.8515], ["O", 0.3977, 0.3616, 0.664], ["O", 0.407, 0.5633, 0.7658], ["O", 0.9252, 0.821, 0.7538]]}, "definitions": "The barrier for holes is the channel's valence edge less the insulator's, and that for electrons is the insulator's conduction edge less the channel's. By our own rule, the glass's valence edge passes over one filled level for every 20 anions, which in oxides usually puts it 0.2 to 0.7 eV under the highest, and with nitrogen can put it further. Its conduction edge passes over up to as many empty levels that are spread over fewer than ten atoms.", "run_times": ["r²SCAN and HSE06 on the channel's crystal (8 atoms): 8 s on 16 vCPUs (Intel Xeon).", "melt, quench and vibrations of the glass with PET-MAD, 6 runs (115 atoms): 2,370 to 4,252 s each on 4 vCPUs (AMD EPYC).", "r²SCAN relaxation of the glass in the DFT code, 6 runs (115 atoms): 132 to 365 s each on 16 vCPUs (AMD EPYC, Intel Xeon).", "levels of the glass in the DFT code, once with HSE06 and twice with dielectric-dependent PBE0, 6 runs (115 atoms): 312 to 806 s each on 16 vCPUs (AMD EPYC, Intel Xeon).", "melt and quench of the insulator on the channel with PET-MAD, 10 runs (289 atoms): 1,207 to 1,641 s each on 16 vCPUs (AMD EPYC, Intel Xeon).", "r²SCAN relaxation of the stack in the DFT code, 10 runs (385 atoms): 187 to 499 s each on 16 vCPUs (AMD EPYC, Intel Xeon)."]}